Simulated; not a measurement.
{"formula": "CeCo3B2", "space_group": "P6/mmm", "property": "sound speeds, the Debye temperature, and rough estimates of the thermal conductivity", "method": {"name": "Christoffel's equation for sound, starting from the crystal as relaxed in revTPSS", "program": "VASP 6.6.1", "run_in": "revTPSS", "by_quantity": ["Debye temperature, longitudinal speed of sound, transverse speed of sound: revTPSS, from the elastic constants"], "in_general": "The elastic constants, from strained cells in the ground state's own method, give the speeds and the Debye temperature. Cahill's model gives the conductivity of a glass, and Slack's formula a rough one for the crystal, with no scattering calculated and the anharmonicity guessed from Poisson's ratio. In our test on 51 measured crystals, with r²SCAN's elastic constants, Slack's was typically off by a factor of 2.6, either way. The ground state's own program gives the stresses. Our own scripts fit the elastic constants to them, and apply the published formulas."}, "values": {"longitudinal_sound_speed_of_a_polycrystal_in_km/s": 6.81, "shear_sound_speed_of_a_polycrystal_in_km/s": 3.84, "Debye_mean_of_the_sound_speeds_in_km/s": 4.26, "highest_sound_speed_in_any_direction_in_km/s": 7.02, "lowest_sound_speed_in_any_direction_in_km/s": 3.31, "acoustic_impedance_of_a_polycrystal_in_MRayl": 59.6, "Debye_temperature_from_the_elastic_constants_in_K": 575, "least_lattice_thermal_conductivity_at_300_K_by_Cahill's_model_in_W/(m_K)": 1.33, "lattice_thermal_conductivity_at_300_K_by_Slack's_formula_in_W/(m_K)": null}, "structure": {"cell": {"a": 4.98, "c": 2.987}, "sites": [["Ce", "1a", 0, 0, 0], ["Co", "3g", 0.5, 0, 0.5], ["B", "2c", "1/3", "2/3", 0]], "relaxed_in": "revTPSS", "starting_structure": "a measured one from the Crystallography Open Database"}, "notes_on_the_results": {"notes": ["Sound, from the elastic constants by VASP's revTPSS: in a polycrystal 6.81 km/s lengthwise and 3.84 in shear, from a bulk modulus of 234 GPa, a shear modulus of 129 GPa and a density of 8.76 g/cm³. Its acoustic impedance is 59.6 MRayl.", "The three waves' speeds in km/s are 7.00, 4.33 and 3.88 along a; 6.09, 3.88 and 3.88 along c. Over all directions they range from 3.31 to 7.02.", "Debye temperature: 575 K, from a mean speed of 4.26 km/s, which is over the single crystal's directions and weights the slowest waves most.", "Cahill's model gives 1.33 W/(m K) at 300 K for the conductivity that its lattice would have as a glass, which is roughly the least that it could have.", "In revTPSS it is a metal, whose electrons carry and scatter heat, so Slack's estimate is left out."]}, "run_times": {"this_calculation": ["The learned potential PET-OMat, finite-difference Hessian to precondition DFT's relaxation, 4 runs (6 atoms): 1 to 19 s each on 4 vCPUs (AMD EPYC), summing to 34 s.", "VASP, revTPSS relaxation in a fixed cell for the elastic constants, 2 runs (6 atoms, 4,508 k-points, 1 step): 8.6 to 8.9 min each on 16 vCPUs (AMD EPYC).", "VASP, revTPSS relaxation in a fixed cell for the elastic constants, 2 runs (6 atoms, 4,508 k-points): 55 min (2 steps) and 84 min (3 steps) on 32 vCPUs (AMD EPYC).", "Together these used 79 vCPU-hours."]}}